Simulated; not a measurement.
{"formula": "LaPd2BiAs", "space_group": "P4/nmm", "property": "orbital make-up of the electronic states", "method": {"name": "r²SCAN, with Löwdin's projections of the states", "program": "our DFT code", "known_error": "In our tests on 61 crystals, our DFT code and VASP agreed within 0.05 eV on a centre and 1 point on a share nine times in ten, but another choice of orbitals often changes a share by 10 to 60% of itself, and typically moves a centre by 0.1 eV, or by 0.3 for an early metal's d and 0.7 for a metal's p."}, "notes": ["Our DFT code projects the states on free atoms' orbitals, made orthogonal by Löwdin's method, and our own script averages over energy, so counts and shares are approximate.", "A shell's centre is the mean energy of the middle 80% of its filled states, over all its element's atoms, and its marks are the means around their 10% and 90% points. Its count includes its share of the bonds, so a formally empty shell has one too.", "Energies are from the Fermi level, and states are counted down to −12 eV, or −17 for La 5d, Bi 6s, Bi 6p, As 4s and As 4p. A shell may have gaps between its marks, so its centre is a mean and needn't be a level. Weight in a distant band can pull a mark far out, and the centre too.", "Densities of states are of both spins, and are converged to about 5%, except beside narrow peaks and in dips. Those at the Fermi level are averaged over about 0.1 eV, so beside a steep edge they take in its tail.", "The rest of the states lies in shells that aren't named, such as most elements' outer s, or in no orbital, as between the atoms. Most metals' empty p shells aren't projected on, so their neighbours' counts and shares take in part of that weight.", "The d shell of La is wide enough to take in part of the neighbours' states, so its weight in the filled states and at the Fermi level can be too high.", "The f shell of La is empty in the free atom, so its count is mixed in from other states, and its weight in the filled states and at the Fermi level depends much on the projection.", "These states are calculated without spin–orbit coupling, which would split Bi 6p."], "structure": {"origin_choice": 2, "cell": {"a": 4.671, "c": 10.221}, "sites": [["La", "2c", 0.25, 0.25, 0.2694], ["Pd", "2a", 0.75, 0.25, 0], ["Pd", "2c", 0.25, 0.25, 0.5952], ["Bi", "2c", 0.25, 0.25, 0.8609], ["As", "2b", 0.75, 0.25, 0.5]], "relaxed_in": "r²SCAN", "starting_structure": "a calculated one from the Open Quantum Materials Database"}, "values": {"filled_shells": {"La 5d": {"electrons_per_atom": 2.0, "centre_eV": -2.56, "lower_mark_eV": null, "upper_mark_eV": -0.5}, "La 4f": {"electrons_per_atom": 0.2, "centre_eV": -1.78, "lower_mark_eV": -4.9, "upper_mark_eV": -0.2}, "Pd 4d": {"electrons_per_atom": 9.3, "centre_eV": -3.4, "lower_mark_eV": -5.1, "upper_mark_eV": -1.7}, "Bi 6s": {"electrons_per_atom": 1.6, "centre_eV": -11.55, "lower_mark_eV": -11.9, "upper_mark_eV": -7.3}, "Bi 6p": {"electrons_per_atom": 3.4, "centre_eV": -3.25, "lower_mark_eV": -5.1, "upper_mark_eV": -0.7}, "As 4s": {"electrons_per_atom": 1.6, "centre_eV": -11.4, "lower_mark_eV": -12.6, "upper_mark_eV": -4.9}, "As 4p": {"electrons_per_atom": 3.5, "centre_eV": -3.78, "lower_mark_eV": -6.1, "upper_mark_eV": -1.1}}, "states_at_the_fermi_level_per_eV_per_atom": 0.33, "mean_states_per_eV_per_atom_in_ranges_from_the_fermi_level": {"−1.5 to 0 eV": 0.53, "−0.3 to 0 eV": 0.37, "0 to 0.3 eV": 0.36, "0 to 1.5 eV": 0.44}, "shares_at_the_fermi_level_percent": {"Pd 4d": 27, "Bi 6p": 24, "La 5d": 20, "As 4p": 13, "La 4f": 6, "As 4s": 2, "Bi 6s": 2, "the rest": 5}, "states_at_the_fermi_level_per_eV_per_atom_of_its_element": {"La 5d": 0.33, "La 4f": 0.1, "Pd 4d": 0.23, "Bi 6s": 0.028, "Bi 6p": 0.4, "As 4s": 0.029, "As 4p": 0.22}}, "ground_state": {"method": "r²SCAN", "program": "our DFT code", "energy_above_hull_meV_per_atom": 97, "magnetic_order": "none"}, "notes_on_the_results": {"notes": ["Part of La 5d lies far down, among the s bands, which pull its lower mark down to −8.3 eV, so that isn't given as a value.", "Within 1.5 eV of the Fermi level the density of states, per eV and atom and averaged over about 0.1 eV, is highest (1.13) at the upper end of that range. Within 1.5 eV of the Fermi level it is lowest (0.31) at +0.90 eV."]}, "run_times": {"this_property": ["Our DFT code, r²SCAN single point with density of states (10 atoms, 256 k-points, 1,372-point k-mesh for the density of states): 30 s on 16 vCPUs (Intel Xeon)."]}}